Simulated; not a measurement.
{"formula": "GdPdZn", "space_group": "P-62m", "property": "Mössbauer parameters", "of": {"nucleus": "155Gd"}, "method": {"name": "r²SCAN", "program": "dft", "known_error": "In our tests its isomer shifts missed 17 measured ones by 0.02 mm/s on average, of a range of 0.7."}, "notes": ["The parameters are for atoms at rest. Velocities are for the γ ray of 86.5 keV. The coupling is eQVzz, for the ground level's tabulated quadrupole moment Q of +1270 mb (Stone, IAEA, INDC(NDS)-0833, 2021).", "The isomer shift is against a source in SmPd₃, from the density at the nucleus by a straight line that is fitted to the measured shifts of 17 sites. Thirteen of those sites are in closely related silicides, and none is in an oxide. In our tests on three metals, Vzz was 0.4 to 1.6 times the measured one.", "Spin–orbit coupling is left out, which can move the gradients at and beside Gd. In our tests it moved some heavy elements' by next to nothing, and Bi's in Bi₂Se₃ by over half.", "The gradients are those of the magnetic state, whose order, uneven filling of the orbitals or slight distortion can give a site a gradient or an asymmetry that the structure's symmetry forbids.", "A range runs over a site's atoms, which the magnetic state makes differ.", "The remaining notes are on the crystal's structure and ground state.", "A real form can lie above another if it is made at high pressure or temperature. DFT can also misrank two forms, as r²SCAN puts rutile above anatase, and hcp Co above bcc.", "A non-collinear magnetic order, of which none was calculated, may be lower.", "r²SCAN can choose the wrong magnetic order in a metal."], "caution": "The crystal's structure or ground state is in some doubt; see the notes after the results.", "structure": {"cell": {"a": 7.306, "c": 3.866}, "sites": [["Gd", "3f", 0.4068, 0, 0], ["Pd", "1a", 0, 0, 0], ["Pd", "2d", "1/3", "2/3", 0.5], ["Zn", "3g", 0.753, 0, 0.5]], "relaxed_in": "r²SCAN", "starting_structure": "a calculated one from the Materials Project"}, "values": {"sites": {"Gd": {"isomer_shift_mm_per_s": 0.22, "quadrupole_coupling_mm_per_s": {"from": -0.8, "to": 0.85}, "Vzz_1e21_V_per_m2": {"from": -1.81, "to": 1.93}, "asymmetry": {"from": 0.07, "to": 0.59}}}}, "ground_state": {"method": "r²SCAN", "program": "dft", "energy_above_hull_meV_per_atom": 10, "magnetic_order": "antiferromagnetic"}, "notes_on_the_results": {"notes": ["No hyperfine field is given, since in our tests at Eu and Gd its contact part was 3 to 8 times the whole measured field.", "The remaining notes are on the crystal's structure and ground state.", "The crystal lies 10 meV per atom above another structure of this formula, one built by analogy with a form of CePdZn, in space group Pnma."]}, "run_times": {"this_property": ["r²SCAN single point with electric field gradients, 2 runs (18 atoms, spin-polarised): 94 s (245 k-points) and 2.9 min (576 k-points) on 16 vCPUs (AMD EPYC)."]}}